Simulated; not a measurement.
{"formula": "Ca3Y2UN6", "space_group": "C2/m", "property": "Bader charges", "method": {"name": "r²SCAN, with Bader's analysis of the density", "program": "our DFT code", "known_error": "In our tests on over 100 crystals, our DFT code's and VASP's mean charges of an element differed by 0.01 e in the median, and by about 0.3 e at most, in perchlorates, where our DFT code's match a calculation with all the electrons."}, "notes": ["A Bader charge is not an oxidation state: in a salt it's usually smaller, and in an alloy it also counts how the atoms share the space.", "Our own script averages the atoms' charges, and gives any maximum of the density on a bond between two like atoms of a non-metal or metalloid to those atoms.", "The values leave out spin–orbit coupling.", "The remaining notes are on the crystal's structure and ground state.", "In our tests against measurement, r²SCAN bound U₂N₃ too strongly, by 0.12 to 0.15 eV per atom, though it had UN's formation energy right.", "The gap in r²SCAN is typically 20 to 30% too narrow, by our tests.", "With spin–orbit coupling a gap in r²SCAN is usually too narrow, so it needn't be nearer the real one than the gap without."], "values": {"mean_charges_e": {"Ca": 1.45, "Y": 1.99, "U": 2.44, "N": -1.8}, "mean_basin_volumes_Å3": {"Ca": 12.4, "Y": 13.0, "U": 15.2, "N": 16.5}}, "structure": {"cell": {"a": 6.002, "b": 10.398, "c": 6.023, "beta": 109.46}, "sites": [["Ca", "2a", 0, 0, 0], ["Ca", "4g", 0, 0.3332, 0], ["Y", "4h", 0, 0.1667, 0.5], ["U", "2d", 0, 0.5, 0.5], ["N", "4i", 0.2646, 0, 0.7155], ["N", "8j", 0.2284, 0.3451, 0.721]], "relaxed_in": "r²SCAN", "starting_structure": "a calculated one from the Alexandria database"}, "ground_state": {"method": "r²SCAN", "program": "our DFT code", "energy_above_hull_meV_per_atom": 0, "magnetic_order": "none"}, "run_times": {"this_property": ["Our DFT code, r²SCAN single point with Bader charges (12 atoms, 6×6×6 k-mesh): 42 s on 4 vCPUs (Intel Xeon)."]}}